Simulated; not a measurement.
{"formula": "MgNb2O6", "space_group": "P2_1/c", "property": "elastic stiffness", "method": {"name": "r²SCAN, from the stresses under strains of about 1% with the atoms relaxed, at 0 K", "program": "dft", "known_error": "In our tests of r²SCAN on semiconductors and insulators without moments, the bulk modulus was typically 6% from the measured one (167 crystals), and the shear modulus 4%, mostly too high (57)."}, "notes": ["The constants are the independent ones, in Voigt's notation, with x along a and y in the plane of a and b.", "The first three moduli are a polycrystal's, as Hill's means of Reuss's and Voigt's bounds, and they give the sound speeds and the Debye temperature. The hydrostatic bulk modulus is a single crystal's, in the limit of zero pressure. The minimum conductivity is Cahill's estimate of what vibrations alone would carry in the same solid fully disordered, at high temperature, and isn't the crystal's.", "An elastically stable crystal can still have unstable vibrations.", "The remaining notes are on the crystal's structure and ground state.", "In a wide-gap oxide of Ti, V, Nb, Ta, Mo or W, the gap in r²SCAN is typically 0 to 15% below the measured edge of absorption, by our tests."], "structure": {"cell": {"a": 5.229, "b": 4.779, "c": 9.949, "beta": 120.06}, "sites": [["Mg", "2a", 0, 0, 0], ["Nb", "4e", 0.3192, 0.0474, 0.8144], ["O", "4e", 0.0032, 0.2289, 0.1767], ["O", "4e", 0.3361, 0.1897, 0.9974], ["O", "4e", 0.3528, 0.7415, 0.6801]], "relaxed_in": "r²SCAN", "starting_structure": "a calculated one from the Alexandria database"}, "values": {"bulk_modulus_GPa": 115, "shear_modulus_GPa": 66.0, "young_modulus_GPa": 166, "poisson_ratio": 0.26, "elastically_stable": true, "elastic_constants_GPa": {"C11": 296, "C12": 60.6, "C13": 66.6, "C22": 142, "C23": 82.5, "C33": 227, "C44": 49.0, "C55": 79.9, "C66": 66.4, "C15": -15.8, "C25": -10.2, "C35": -7.3, "C46": 0.3}, "density_g_per_cm3": 4.72, "hydrostatic_bulk_modulus_GPa": 110, "bulk_modulus_bounds_GPa": [110, 121], "shear_modulus_bounds_GPa": [62.6, 69.4], "universal_anisotropy_index": 0.64, "bulk_over_shear_modulus": 1.75, "young_moduli_along_x_y_z_GPa": [263, 107, 175], "linear_compressibilities_along_x_y_z_per_TPa": [1.94, 5.13, 2.01], "longitudinal_sound_speed_km_per_s": 6.56, "transverse_sound_speed_km_per_s": 3.74, "mean_sound_speed_km_per_s": 4.16, "debye_temperature_K": 541, "minimum_lattice_thermal_conductivity_W_per_m_K": 1.5}, "measured": ["Measured on MgNb2O6 (magnocolumbite, Pbcn): density 4.99 g/cm³."], "ground_state": {"method": "r²SCAN", "program": "dft", "energy_above_hull_meV_per_atom": 81, "magnetic_order": "none"}, "notes_on_the_results": {"notes": ["The remaining notes are on the crystal's structure and ground state.", "The crystal lies 81 meV per atom above another structure of this formula, a measured one (COD 9012222) in space group Pbcn."]}, "run_times": {"this_property": ["r²SCAN relaxation in a fixed cell for the elastic constants, 9 runs (18 atoms, 90 k-points): from 10 s (1 step) to 28 s (6 steps) on 16 vCPUs, summing to 2.9 min."]}}